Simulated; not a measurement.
{"step": "2 NH2* → NH3* + NH*", "face": "β-Mo₂N(001)", "about": "Part of a network of reactions for the thermal atomic layer deposition of Mo2N on itself. The slab was cut from the crystal at rev-vdW-DF2's lattice (a = 4.244, c = 7.987 Å), and is 10.3 Å thick, with its lowest 67% of atoms held and Mo and N outermost. In rev-vdW-DF2 it had the lowest surface energy of 12 endings with the film's own formula, of 8 low-index faces that aren't polar, each in its smallest cell. In rev-vdW-DF2's tests of this slab with Cl, CO and an adatom, a finer k-mesh than the energies' moved an energy of adsorption by up to 0.03 eV (1.3%), a wider cell (where the site was the same) by 0.01 eV (0.4%), and more held layers by 0.01 eV (0.6%), where the percentages are of those energies' mean size. In rev-vdW-DF2 3.5% of the bulk crystal's phonon modes are imaginary, down to 125i cm⁻¹, so it may distort, though this slab didn't. By that functional's static energies this ending would take up more N wherever the film is stable, so a lone fragment here binds to a face that would probably be partly covered. Vibrations are taken on a rigid slab, so by the reduced mass the stretch of a bond to one of its N, other than H's, can be a quarter or more too low. The film is taken to be this form of the crystal, though it may grow in another, or be amorphous.", "method": "Plane-wave PAW DFT in our DFT code. rev-vdW-DF2 made the structures and vibrations, from starts that learned potentials proposed, and r²SCAN+rVV10, optB88-vdW and RPBE are single points on those structures. optB88-vdW is close kin to rev-vdW-DF2, so their agreement shows little, and RPBE has no dispersion, so it binds large fragments too weakly. A star marks what is adsorbed. Each fragment is alone in its cell on a clean face, where a film that grows is crowded and rough. Energies are electronic, with no zero-point energy unless they say so. The slab is Mo72N36, with its lowest 72 atoms held, in a cell of 1.08 nm² by 25 Å, with a dipole correction. Its k-mesh is 2×2 shifted for structures and 3×3 shifted for energies, which are extrapolated from a Gaussian smearing of 0.2 eV. Each energy had a search for lower electronic states. rev-vdW-DF2's also tested for a magnet, and the other methods have spin only where it found one. Wavenumbers are with the slab held still, so by the reduced mass the stretch of a bond to one of its atoms is too low, by up to about half where that atom is much the lighter. Reactants and products are each at their lowest found, and apart, from runs that aren't among those timed here. Atoms count as bonded within 1.22 times the sum of their covalent radii plus 0.1 Å, and hollows of different stacking aren't told apart.", "search": "The learned potential PET-MAD began 18 scans and 40 guesses with the bonds half made, and refined the lowest, which it also tried at 24 other places. Another learned potential climbed from 32 copies of the lowest tops. DFT tried 3 of the lowest paths, and a lower one may exist. Moves between sites and conformers are taken to be faster than the step. One calculator jumped between all these structures, which is the likely cause of any warning on its trajectory's energy.", "known_errors": ["Against 15 barriers of small molecules on Ru, Rh, Ir and NiAl, derived from measurements (three are those of functionals that match molecular beams, one of them RPBE), the mean absolute error was 0.41 eV (46% of the mean size) in rev-vdW-DF2, 0.50 (55%) in r²SCAN+rVV10, 0.35 (39%) in optB88-vdW and 0.16 (18%) in RPBE. On average rev-vdW-DF2 put the 7 from the gas 0.56 eV (77%) too low, the 5 splittings on the surface 0.29 eV (31%) too low and the 3 recombinations 0.28 eV (22%) too high. In rev-vdW-DF2, 29 differences between them of over 0.2 eV (0.87 on average) were 58% off, and 86% had the right sign. So rev-vdW-DF2 missed our pass mark (0.2 eV and 25%, with differences under 50% off and 85% right in sign). RPBE met it. Trends between faces are barely tested. No measured case had a halogen, a precursor or a large ligand, or was on Mo or a silicide.", "A random 162 steps were searched again on PET-MAD alone, about three times as hard and from another seed. In rev-vdW-DF2 its top was over 0.1 eV lower (about 14% of a typical barrier) in 24, and that much higher in 11. Only 10 of the lower ones were converged saddles that lead to the products, and those were at most 0.5 eV lower.", "As a test of the program alone, VASP made r²SCAN+rVV10 single points on the same structures for 1099 steps of smaller fragments without spin. Its barriers differed from our DFT code's by a mean 0.004 eV (0.6% of their mean size), and by at most 0.03."], "outcome": "The top is a saddle that was converged on DFT's forces, with a negative curvature along its mode. DFT relaxations from its two sides gave the structures before and after it. Those could stop at 0.05 eV/Å, so either may be a shelf and no true minimum.", "top_above_the_reactants_eV": {"rev-vdW-DF2": 0.71, "r²SCAN+rVV10": 0.73, "optB88-vdW": 0.72, "RPBE": 0.65, "range": "0.08 eV, 11% of their mean size (0.02 eV without RPBE)"}, "reaction_energy_eV": {"rev-vdW-DF2": -0.03, "r²SCAN+rVV10": 0.11, "optB88-vdW": -0.01, "RPBE": -0.04, "range": "0.15 eV, of values near zero (0.14 eV without RPBE)", "signs": "differ, but only by RPBE's"}, "rates": {"about": "By transition-state theory, at kT/h over the highest in free energy of the top and the two sides, with no tunnelling, diffusion or count of equivalent paths. Where two fragments meet, a constant is per site, and is to be multiplied by both coverages. The adsorbate's atoms vibrate harmonically on a rigid slab, with imaginary modes and those under 50 cm⁻¹ raised to that, which understates the entropy of what is loosely bound.", "°C": [200, 300, 400], "forward": {"rev-vdW-DF2_zero_point_change_to_the_top_eV": -0.14, "rev-vdW-DF2_prefactor_over_the_top_at_300_°C_per_s": "7.6e+12", "log10_rate_constant_per_s": {"rev-vdW-DF2": [6.8, 7.9, 8.6], "r²SCAN+rVV10": [6.6, 7.7, 8.5], "optB88-vdW": [6.6, 7.8, 8.5], "RPBE": [7.3, 8.3, 9.0], "range": [0.7, 0.6, 0.5], "range_without_RPBE": [0.2, 0.2, 0.1]}}, "backward": {"rev-vdW-DF2_zero_point_change_to_the_top_eV": -0.12, "rev-vdW-DF2_prefactor_over_the_top_at_300_°C_per_s": "4.9e+11", "log10_rate_constant_per_s": {"rev-vdW-DF2": [5.2, 6.3, 7.1], "r²SCAN+rVV10": [6.5, 7.4, 8.0], "optB88-vdW": [5.3, 6.4, 7.2], "RPBE": [5.6, 6.7, 7.4], "range": [1.3, 1.1, 0.9], "range_without_RPBE": [1.3, 1.1, 0.9]}}}, "in_rev-vdW-DF2": {"apart": {"NH2*": "N to 2 Mo", "NH3*": "N to 1 Mo", "NH*": "N to 4 Mo"}, "along_the_path": {"before": {"eV_against_the_top_on_the_structures_mesh": -0.58, "parting_N4–H5_Å": 1.03, "forming_N1–H5_Å": 2.27, "bonded": "N to 1 Mo; N to 2 Mo"}, "top": {"eV_against_the_top_on_the_structures_mesh": 0.0, "parting_N4–H5_Å": 1.39, "forming_N1–H5_Å": 1.22, "bonded": "N to 1 Mo; N to 2 Mo"}, "after": {"eV_against_the_top_on_the_structures_mesh": -0.05, "parting_N4–H5_Å": 1.75, "forming_N1–H5_Å": 1.07, "bonded": "N to 1 Mo; N to 2 Mo"}}, "at_the_top": {"bonds_to_the_slab_Å": {"N1–Mo(s)": [2.16], "N4–Mo(s)": [2.12, 2.13]}, "own_bonds_Å": {"N1–H2": 1.02, "N1–H3": 1.02, "N1–H5": 1.22, "N4–H6": 1.03}, "bader_charge_e": -0.87, "bader_charges_e": {"N1": -1.14, "H2": 0.35, "H3": 0.35, "N4": -1.22, "H5": 0.47, "H6": 0.32}, "work_function_eV": {"clean": 4.15, "with_it": 3.83}, "d_band_centre_of_the_bonded_atoms_when_clean_eV": -0.32, "largest_move_of_a_slab_atom_Å": 0.2, "wavenumbers_cm-1": "962i 170 213 261 423 441 476 665 690 700 748 808 1410 1531 1569 3269 3366 3452", "structure_Å": "N1 0.00 0.00 1.91; H2 0.75 0.51 2.39; H3 -0.20 -0.85 2.45; N4 -2.22 1.16 1.31; H5 -1.03 0.65 1.82; H6 -3.01 1.19 1.98; Mo(s) 0.27 -0.30 -0.21; Mo(s) -2.73 -0.16 -0.28; Mo(s) -2.65 2.63 -0.19"}}, "doubts": ["Some of these results are doubtful; see the notes after them."], "notes_on_the_results": {"doubts": ["NH3* had the program's warning on its electronic state: density in vacuum."]}, "run_times": ["a search for a fragment's poses with the learned potential PET-MAD (111 atoms): 187 s on 16 vCPUs (AMD EPYC).", "a search for a step's saddles with the learned potential PET-MAD (114 atoms): 934 s on 16 vCPUs (AMD EPYC).", "rev-vdW-DF2 search for a saddle and its ends in our DFT code, with the learned potential PET-MAD choosing the steps (114 atoms): 987 s on 16 vCPUs (AMD EPYC).", "rev-vdW-DF2 relaxation of a slab in our DFT code (108 atoms): 56 s on 16 vCPUs (AMD EPYC).", "rev-vdW-DF2 single point on a slab in our DFT code, with a search for lower electronic states, 3 runs (108 to 114 atoms): 35 to 473 s each on 16 vCPUs (AMD EPYC, Intel Xeon).", "r²SCAN+rVV10 single point on a slab in our DFT code, with a search for lower electronic states, 2 runs (108 to 114 atoms): 332 to 412 s each on 16 vCPUs (Intel Xeon).", "optB88-vdW single point on a slab in our DFT code, with a search for lower electronic states, 2 runs (108 to 114 atoms): 71 to 247 s each on 16 vCPUs (AMD EPYC, Intel Xeon).", "RPBE single point on a slab in our DFT code, with a search for lower electronic states, 2 runs (108 to 114 atoms): 126 to 180 s each on 16 vCPUs (Intel Xeon).", "searches for saddles and their ends with a learned potential, and not DFT (114 atoms): 17 s on one shared H100.", "rev-vdW-DF2 force constants of an adsorbate by finite differences in our DFT code (114 atoms): 1,832 s on 16 vCPUs (Intel Xeon)."]}